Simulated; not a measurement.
{"material": "amorphous Si₆₂Al₁₇Mg₁₂Ba₉ oxynitride with 52% N", "family": "silicate glasses and oxynitrides", "design": {"base": "Si", "second": "Mg", "second_percent": 12, "third": "Al", "third_percent": 17, "fourth": "Ba", "fourth_percent": 9, "nitrogen": 52}, "nominal_atomic_percent": {"Al": 7.22, "Ba": 3.82, "Mg": 5.1, "N": 29.9, "O": 27.6, "Si": 26.35}, "method": "One cell of this glass, which learned potentials quenched from the melt and DFT then relaxed. One cell's values scatter about the glass's. Springs kept the hot anions from pairing. So fast a quench leaves more disorder than a real glass has, and the composition may really crystallise or unmix. VASP then calculated the cells in r²SCAN+rVV10 at one k-point, without spin. A cell counts as relaxed if no force is over 0.15 eV/Å. A learned potential proposes how the ions follow a strain or a field, and directions in which it slides are pinned. That can leave one cell's modulus a fifth too high. The moduli are Voigt's averages, an upper bound. Neighbours are counted within 1.32 times the cation's usual distance to its three nearest anions, and their means are over the cations. The mean bond length averages each kind of bond's median. The formation energy is from the elements' crystals and molecules, whose runs had their own cutoff and k-meshes, with no correction. The electrons' responses are plain r²SCAN's. The spectrum is of independent electrons on a finer mesh, with the empty bands raised by HSE06's shift. Tauc's line is fitted where α is 30,000 to 200,000 per cm, and no gap is given where it ends well below the cells' lowest transitions. The index is at 633 nm, from ε∞ in a finite field, with that spectrum's dispersion.", "check_against_measurements": {"summary": "Against measurements on dense films and bulk glasses of oxides and oxynitrides, this method's mean error, and its root-mean-square error in a change, were: density 1% low and 5% (45 cases); Young's modulus 18% low and 21% (29 cases); index 1% high and 3% (34 cases); dielectric constant κ 3% low and 37% (76 cases); Tauc gap 13% low and 23% (31 cases, and 1 with no value). Over amorphous materials of all sorts, they were 1% high and 2% for 50 bond lengths, and 1% high and 13% for 53 coordination numbers. No formation energy or thermal conductivity was compared.", "properties": {"density": {"bar": "met", "least_change_taken_as_resolved": "12%"}, "Young's modulus": {"bar": "missed, with an error in a change of 21% (23% among films), against a bar of 11% and 64% for predicting no change", "least_change_taken_as_resolved": "26%"}, "refractive index": {"bar": "missed, with an error in a change of 4.1% among films, against a bar of 3.5% and 19% for predicting no change", "least_change_taken_as_resolved": "7%"}, "dielectric constant κ": {"bar": "missed, with an error in a change of 37% (45% among films), against a bar of 15% and 90% for predicting no change", "least_change_taken_as_resolved": "45%"}, "Tauc gap": {"bar": "missed, with an error in a change of 23%, against a bar of 9% and 39% for predicting no change", "least_change_taken_as_resolved": "26%"}, "mean bond length": {"bar": "missed, with an error in a change of 2.7% among films, against a bar of 2% and 22% for predicting no change", "least_change_taken_as_resolved": "4%"}, "mean coordination number": {"bar": "missed, with an error in a change of 13% (15% among films), against a bar of 10% and 69% for predicting no change", "least_change_taken_as_resolved": "17%"}}}, "atoms_in_the_cell": {"Al": 7, "Ba": 4, "Mg": 5, "N": 29, "O": 28, "Si": 26}, "density_g_per_cm3": 3.274, "youngs_modulus_gpa": 137.458, "mean_coordination": 4.524, "mean_bond_length_angstrom": 1.969, "formation_energy_ev_per_atom": -2.07, "static_dielectric_constant": 8.567, "refractive_index": 1.826, "tauc_gap_ev": 4.768, "bulk_modulus_gpa": 87.58, "shear_modulus_gpa": 55.497, "electronic_dielectric_constant": 3.252, "hse06_gap_between_levels_at_gamma_ev": 3.797, "failures": [], "structure_from_the_learned_potential": {"cubic_cell_side_angstrom": 10.787, "positions_angstrom": {"Al": [[9.338, 4.691, 4.243], [6.58, 4.206, 8.262], [4.114, 2.919, 9.057], [4.285, 0.541, 5.415], [8.709, 8.509, 0.156], [1.524, 7.388, 3.989], [0.046, 6.76, 6.095]], "Ba": [[7.149, 2.594, 5.242], [1.593, 0.004, 1.867], [4.204, 2.796, 2.446], [9.635, 5.502, 9.678]], "Mg": [[2.768, 6.306, 7.692], [3.48, 7.35, 1.765], [5.886, 5.797, 0.849], [3.696, 9.511, 7.557], [9.391, 9.344, 4.659]], "N": [[0.208, 3.728, 8.31], [4.179, 2.036, 10.616], [6.912, 8.441, 0.938], [2.448, 4.148, 6.54], [8.346, 4.102, 7.339], [1.51, 6.395, 2.381], [1.747, 10.23, 7.463], [5.395, 6.521, 2.779], [7.302, 0.149, 2.198], [4.861, 4.362, 4.798], [6.829, 2.661, 9.45], [0.967, 0.523, 10.125], [5.041, 7.224, 5.362], [9.711, 9.659, 7.108], [2.895, 4.515, 9.114], [9.885, 1.585, 1.277], [5.042, 3.373, 7.5], [9.13, 0.975, 9.242], [6.923, 8.637, 7.137], [5.741, 9.009, 3.405], [9.421, 10.097, 0.593], [9.118, 6.882, 6.79], [6.371, 0.044, 10.092], [10.498, 4.349, 5.655], [1.726, 3.806, 3.663], [6.504, 5.922, 7.331], [9.981, 7.386, 1.074], [0.435, 8.455, 5.153], [7.549, 0.667, 7.462]], "O": [[9.857, 1.788, 6.665], [9.831, 10.658, 3.352], [8.269, 8.124, 3.331], [5.395, 0.828, 4.055], [3.699, 9.694, 5.245], [1.544, 6.109, 5.227], [8.933, 3.345, 3.198], [5.19, 10.741, 6.818], [4.733, 10.343, 1.022], [8.556, 3.72, 0.513], [6.761, 5.068, 9.945], [3.094, 8.092, 3.535], [8.72, 8.097, 9.236], [6.099, 3.838, 1.308], [3.557, 10.577, 9.281], [3.981, 6.185, 0.26], [4.284, 7.65, 7.798], [1.357, 6.264, 10.503], [1.886, 8.525, 0.996], [3.653, 2.096, 5.477], [7.727, 6.259, 1.966], [2.494, 2.032, 8.328], [9.963, 6.181, 3.61], [2.425, 4.243, 1.077], [7.795, 5.225, 4.957], [10.732, 4.281, 1.56], [7.389, 10.405, 5.065], [1.018, 7.524, 7.472]], "Si": [[9.275, 0.545, 7.589], [10.15, 0.645, 10.544], [6.716, 7.725, 2.547], [7.972, 5.609, 6.567], [9.54, 3.181, 1.687], [9.927, 3.447, 7.063], [0.908, 7.251, 1.009], [1.824, 3.58, 8.1], [8.599, 8.3, 7.631], [6.727, 10.252, 6.657], [0.682, 9.106, 6.817], [7.38, 1.111, 9.175], [4.645, 0.491, 10.385], [9.114, 6.933, 2.463], [9.052, 0.205, 1.995], [2.715, 5.275, 10.612], [4.074, 3.558, 6.111], [5.27, 5.868, 4.327], [5.69, 7.327, 6.996], [2.005, 0.437, 8.844], [1.374, 4.673, 2.297], [6.406, 10.079, 0.866], [6.999, 3.642, 0.005], [6.493, 10.492, 3.63], [1.397, 4.411, 5.168], [4.419, 8.511, 4.382]]}}, "structure_relaxed_by_dft": {"cubic_cell_side_angstrom": 10.743, "positions_angstrom": {"Al": [[9.312, 4.672, 4.227], [6.552, 4.191, 8.222], [4.123, 2.886, 9.023], [4.226, 0.533, 5.424], [8.667, 8.47, 0.153], [1.523, 7.388, 3.948], [0.051, 6.712, 6.045]], "Ba": [[7.118, 2.571, 5.227], [1.577, 0.023, 1.935], [4.156, 2.738, 2.438], [9.585, 5.465, 9.664]], "Mg": [[2.738, 6.266, 7.654], [3.499, 7.426, 1.695], [5.862, 5.784, 0.834], [3.665, 9.446, 7.537], [9.323, 9.29, 4.666]], "N": [[0.221, 3.712, 8.306], [4.141, 2.004, 10.586], [6.893, 8.402, 0.937], [2.441, 4.157, 6.522], [8.321, 4.078, 7.314], [1.529, 6.391, 2.344], [1.732, 10.199, 7.422], [5.375, 6.496, 2.758], [7.254, 0.175, 2.191], [4.829, 4.314, 4.752], [6.767, 2.65, 9.409], [0.981, 0.526, 10.108], [5.015, 7.172, 5.336], [9.663, 9.619, 7.076], [2.921, 4.49, 9.077], [9.879, 1.571, 1.297], [5.038, 3.333, 7.452], [9.097, 0.994, 9.214], [6.881, 8.6, 7.112], [5.711, 8.972, 3.387], [9.374, 10.056, 0.594], [9.083, 6.863, 6.738], [6.34, 0.04, 10.054], [10.47, 4.375, 5.655], [1.709, 3.791, 3.632], [6.482, 5.887, 7.305], [9.946, 7.364, 1.064], [0.439, 8.428, 5.118], [7.524, 0.673, 7.433]], "O": [[9.848, 1.784, 6.639], [9.777, 10.602, 3.364], [8.234, 8.068, 3.338], [5.325, 0.818, 4.052], [3.678, 9.626, 5.269], [1.568, 6.099, 5.172], [8.926, 3.314, 3.201], [5.154, 10.718, 6.822], [4.695, 10.267, 1.025], [8.501, 3.666, 0.527], [6.748, 5.059, 9.907], [3.08, 8.106, 3.484], [8.687, 8.047, 9.197], [6.026, 3.829, 1.296], [3.538, 10.495, 9.25], [3.983, 6.21, 0.232], [4.251, 7.598, 7.775], [1.36, 6.252, 10.428], [1.88, 8.53, 0.955], [3.562, 2.076, 5.464], [7.709, 6.208, 1.941], [2.498, 2.014, 8.294], [9.954, 6.147, 3.588], [2.447, 4.249, 1.066], [7.766, 5.191, 4.931], [10.697, 4.273, 1.513], [7.345, 10.375, 5.048], [1.017, 7.485, 7.431]], "Si": [[9.25, 0.548, 7.564], [10.12, 0.642, 10.512], [6.69, 7.691, 2.543], [7.945, 5.587, 6.538], [9.517, 3.161, 1.685], [9.906, 3.439, 7.048], [0.916, 7.242, 0.981], [1.833, 3.564, 8.079], [8.559, 8.263, 7.596], [6.687, 10.217, 6.642], [0.676, 9.067, 6.772], [7.348, 1.111, 9.142], [4.611, 0.463, 10.346], [9.087, 6.892, 2.449], [9.014, 0.204, 1.999], [2.73, 5.276, 10.55], [4.05, 3.534, 6.08], [5.237, 5.827, 4.292], [5.658, 7.285, 6.973], [1.996, 0.43, 8.812], [1.378, 4.675, 2.269], [6.378, 10.031, 0.867], [6.948, 3.623, 0.01], [6.445, 10.456, 3.618], [1.405, 4.407, 5.141], [4.4, 8.467, 4.366]]}}, "run_times": ["melt and quench on the learned potential PET-MAD-S 1.6 (with VASP's single points, to correct its pressure), 6 runs (97 to 103 atoms): 8,128 to 13,578 s each on 4 vCPUs (AMD EPYC).", "r²SCAN+rVV10 relaxation in VASP, 6 runs (97 to 103 atoms): 222 to 1,199 s each on 16 vCPUs (AMD EPYC, Intel Xeon).", "r²SCAN response to a field in VASP, 4 runs (97 to 101 atoms): 753 to 1,401 s each on 16 vCPUs (AMD EPYC, Intel Xeon).", "r²SCAN+rVV10 force constants in VASP, 4 runs (97 to 101 atoms): 510 to 928 s each on 16 vCPUs (AMD EPYC, Intel Xeon).", "r²SCAN+rVV10 elastic constants in VASP, 6 runs (97 to 103 atoms): 783 to 1,264 s each on 16 vCPUs (AMD EPYC, Intel Xeon).", "HSE06 levels in VASP, 4 runs (97 to 101 atoms): 131 to 196 s each on 16 vCPUs (AMD EPYC, Intel Xeon).", "r²SCAN optical spectrum in VASP, 4 runs (97 to 101 atoms): 496 to 781 s each on 16 vCPUs (AMD EPYC)."]}